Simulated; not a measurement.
{"formula": "LaC2", "space_group": "I4/mmm", "property": "relaxed structure and ground state", "method": {"name": "PBE", "program": "VASP 6.6.1", "in_general": "The crystal is relaxed with density functional theory in VASP, a plane-wave PAW code, using PBE, a GGA functional, with spin. DFT starts from a learned potential's guess (PET-MAD or PET-OMat) where that lies near the starting structure, and from the starting structure too where the guess goes far. A few collinear magnetic orders are tried wherever a moment survives, and the relaxation keeps the starting symmetry unless such an order lowers it. All this is at 0 K, for perfectly ordered crystals, without zero-point energy, spin–orbit coupling, a Hubbard U or long-range dispersion forces. VASP gives the energies, forces and stresses, and our own optimiser moves the atoms and the cell, with the stress corrected for the finite cutoff."}, "structure": {"cell": {"a": 3.95, "c": 6.575}, "sites": [["La", "2a", 0, 0, 0], ["C", "4e", 0, 0, 0.4015]], "relaxed_in": "PBE", "starting_structure": "a measured one from the Crystallography Open Database", "before_relaxation": {"space_group": "I4/mmm", "cell": {"a": 3.934, "c": 6.572}, "sites": [["La", "2a", 0, 0, 0], ["C", "4e", 0, 0, 0.403]]}}, "values": {"volume_Å3_per_atom": 17.09, "density_g_per_cm3": 5.28, "formation_energy_eV_per_atom": -0.16, "band_gap_eV": 0.0, "magnetic_order": "none"}, "measured": ["Measured at an unlisted temperature: a = 3.934 Å and c = 6.572 Å (Atoji et al., Journal of the American Chemical Society 80, 1804, 1958; COD 4124622). The relaxed volume is 0.9% larger. In the measured cell, the relaxed fractional coordinates put every atom within 0.01 Å of its measured place."], "notes_on_the_results": {"notes": ["Relaxed LaC₂: space group I4/mmm, 3 atoms in the primitive cell, 17.09 Å³ per atom, 5.28 g/cm³", "Neighbours: La has 10 C (2 at 2.64 and 8 at 2.87 Å) and 4 La at 3.95 Å. C has 1 C at 1.30 Å and 5 La (1 at 2.64 and 4 at 2.87 Å).", "Formation energy: −0.160 eV per atom, from double hcp La (space group P6_3/mmc) and graphite (space group P6_3/mmc).", "Magnetism: no moments. No lower state came from starting with parallel spins.", "Band gap (PBE): none, so it is a metal. The density of states at the Fermi level, averaged over about 0.1 eV, is 0.35 per eV per atom."]}, "run_times": {"this_calculation": ["VASP, PBE single point, 3 runs (3 atoms, light settings): from 11 s (5×5×5 k-mesh, spin-polarised) to 18 s (432 k-points) on 16 vCPUs (AMD EPYC), summing to 46 s.", "The learned potential PET-OMat, finite-difference Hessian to precondition DFT's relaxation, 2 runs (3 atoms): 11 to 14 s each on 4 vCPUs (Intel Xeon).", "VASP, PBE relaxation, 2 runs (3 atoms): 24 s (432 k-points, 3 steps) and 45 s (2,048 k-points, 2 steps) on 16 vCPUs.", "VASP, PBE single point with band energies (3 atoms, 800 k-points, bands at 194 k-points): 22 s on 16 vCPUs (AMD EPYC).", "Together these used 38 vCPU-minutes."]}}